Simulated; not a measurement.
{"subject": "Diffusion of one W adatom on Cu(111) with Pd in a quarter of its top layer", "series": ["Adatoms on Cu(111) with Pd in a quarter of its top layer, in which the adatom changes", "W adatoms on Cu(111), with a solute in a quarter of its top layer, in which the solute changes"], "substrate": "The cell has Cu₆₀Pd₄ and one adatom, in 10.07 × 10.07 Å at 60°, and is 21.7 Å high. It was cut from the fcc crystal (a = 3.561 Å in r²SCAN+rVV10), with close-packed rows along x, and its lowest 32 atoms are held. The added element's arrangement is a chosen model, p(2×2), and wasn't compared with others, such as mixed, clustered or misfitted ones. The clean slab was relaxed in each semilocal method, also from one random shake, which found nothing lower by over 0.02 eV. No other reconstruction was tried, whatever the real face does.", "method": {"r²SCAN+rVV10": "Plane-wave PAW in the DFT code, with a cutoff of 450 eV (the middle of a smooth one), 3 × 3 k-points centred on Γ, Gaussian smearing of 0.15 eV extrapolated to zero, and a dipole correction. Spin is collinear, with a free moment. Each site and saddle is converged to 0.03 eV/Å on DFT's own forces, and each saddle's DFT curvature along its path is negative or nearly zero, unless a doubt says otherwise. Forces had an SCF tolerance of 1e-6 eV an atom, which is looser than the default. Each energy had the default, and the program's search for lower electronic states.", "PBEsol": "Converged in the same way at its own lattice constant (+0.1%), with a cutoff of 420 eV. Its points began at r²SCAN+rVV10's, and it had no search of its own for other sites or paths.", "RPBE": "Converged in the same way at its own lattice constant (+3.2%), with a cutoff of 420 eV. Its points began at r²SCAN+rVV10's, and it had no search of its own for other sites or paths.", "search": "The learned potential PET-MAD-S v1.6.0 and then PET-OMat-S v1.0.0, corrected to this case's 27 r²SCAN+rVV10 points, proposed the structures. From 10 unlike places it found 2 sites and traced 2 paths between sites, and 6 exchanges with one surface atom, of which DFT followed the lowest if it came within about 0.6 eV of the hops. Every energy here is DFT's, but which sites a saddle joins, and the stability of each point in other directions, rest on that corrected potential. An exchange that DFT didn't follow can still end far below the adatom's lowest site.", "left_out": "The energies have no zero-point or thermal part, and no spin–orbit coupling. The cell is neutral, and the surface has no defects but those named."}, "known_errors": ["No measurement on a strained, capped, alloyed or partly covered metal was compared. Against 87 measured barriers on flat faces, mostly of metals, r²SCAN+rVV10's median error is 26% (0.08 eV), more often too high than too low, which misses our mark of 20%. Between cases that share an adatom or a substrate and differ by over 0.1 eV, it has the right order in 169 of 186 pairs, with a mean error of 47% of the mean difference. The measurements have errors too, and those of different laboratories sometimes differ severalfold. On the 67 that all three have, the median errors are 25% in r²SCAN+rVV10, 26% in PBEsol and 19% in RPBE.", "Against 26 measured adsorption energies of metal atoms, nearly all on metals, r²SCAN+rVV10's median error is 26% (0.53 eV; always guessing the measured median gives 15%), and it binds too strongly in 21. That misses our mark of 10%.", "A harder search from other starts, begun on another potential, was made for 24 random cases of this sort. It changed none of 31 barriers by over 0.03 eV, and 2 more had a value in only one of the searches. Rearranged structures are only met by chance, and it met one over 0.1 eV below the usual search's lowest in 1 of those cases. In one its lowest site was 1.6 eV (20%) higher.", "In 15 random cases on flat metals, two more layers with a finer k-mesh and more vacuum changed barriers by a mean of 0.01 eV (2% of their mean size) and at most 0.03 eV, and adsorption energies by a mean of 0.04 eV (1% or less of their mean size) and at most 0.14 eV. In 1 case the larger cell gave no barrier. In one more the two cells' lowest sites were unlike structures, 2.8 eV apart.", "In 11 random cases on flat metals, a wider cell changed barriers by a mean of 0.01 eV (3% of their mean size) and at most 0.07 eV, and adsorption energies by a mean of 0.04 eV (1% of their mean size) and at most 0.11 eV. In one more the two cells' lowest sites were unlike structures, 1.1 eV apart."], "meanings": "An adsorption energy is from the clean slab and the free atom, and is negative where the atom binds. A barrier for hopping is the highest saddle on the lowest route that was found from the adatom's lowest site to a copy of it, less that site's energy. A structure counts as rearranged, and not as a site, if an atom of the slab has left its place, or if the adatom lies over 2 Å below where it would touch the slab from above (by covalent radii).", "energies_eV": {"barrier for hopping, in the easiest direction": {"r²SCAN+rVV10": 0.143, "PBEsol": 0.176, "RPBE": 0.103}, "adsorption energy": {"r²SCAN+rVV10": -3.276, "PBEsol": -3.833, "RPBE": -2.721}}, "agreement_between_methods": ["The barrier for hopping spans 0.073 eV among these 3 methods, or 52% of their mean size.", "The adsorption energy spans 1.112 eV among these 3 methods, or 34% of their mean size.", "They agree on the sign of each energy that more than one of them gives."], "rates_per_second": {"about": "At 25, 100, 250 and 400 °C, for crossing one copy of that saddle from the site that its barrier counts from, by transition-state theory with no tunnelling or recrossing. Every method takes r²SCAN+rVV10's prefactors, which treat the adatom alone, on a held slab, as a quantum harmonic oscillator. The prefactors haven't been checked against measurements, and an error of 0.1 eV in a barrier changes a rate 49-fold at 25 °C and 5.6-fold at 400 °C.", "hopping, in the easiest direction": {"prefactor": "1.2e12, 1.2e12, 1.2e12, 1.2e12 (from vibrations of 1.3, 2.0 and 3.5 THz at the site, and 2.1 and 3.6 THz across the saddle)", "note": "The barrier is under 3 kT from 250 °C in RPBE, and from 400 °C in r²SCAN+rVV10. The motion is then no longer by separate hops, and the rate is only a scale.", "r²SCAN+rVV10": "4.7e9, 1.4e10, 5.1e10, 1.0e11", "PBEsol": "1.3e9, 5.1e9, 2.5e10, 5.9e10", "RPBE": "2.2e10, 5.0e10, 1.2e11, 2.1e11", "fastest_over_slowest": "17, 9.7, 5, 3.5"}}, "routes_in_r²SCAN+rVV10": {"barrier for hopping, in the easiest direction": "Routes of this height span the whole plane. On the corrected potential one of them has 3 moves, of 1.3, 2.2 and 2.2 Å, and advances by (-2.5, 4.4) Å."}, "sites_and_saddles_in_r²SCAN+rVV10": {"lowest site": {"place": "a bridge", "nearest_neighbours_A": "2 Cu at 2.44, 1 Pd at 2.66, 1 Cu at 2.75", "height_over_the_clean_slab's_outermost_atom_A": 1.8, "most_displaced_atom_of_the_slab": "Pd, by 0.18 Å", "adatom's_Bader_charge_e": 0.39, "adatom's_Hirshfeld_moment_muB": 3.42, "cell's_moment_muB": 3.83, "change_in_the_work_function_eV": -0.58, "atoms_around_the_adatom_A": "W 0.00 0.00 0.00; Cu -0.70 1.19 -2.02; Cu 0.68 -1.20 -2.02; Pd -1.82 -1.05 -1.64; Cu 1.83 1.06 -1.77; Pd 0.64 3.29 -1.77; Pd 3.17 -1.10 -1.77; Cu -3.16 1.09 -1.86; Cu -0.64 -3.28 -1.86; Cu 0.63 0.36 -3.97"}, "saddle of the hop": {"energy_over_the_lowest_site_eV": 0.143, "place": "0.3 Å from a bridge", "nearest_neighbours_A": "1 Cu at 2.41, 1 Pd at 2.49, 1 Cu at 2.86", "height_over_the_clean_slab's_outermost_atom_A": 1.92, "most_displaced_atom_of_the_slab": "Cu, by 0.20 Å", "adatom's_Bader_charge_e": 0.39, "adatom's_Hirshfeld_moment_muB": 3.58, "cell's_moment_muB": 3.9, "change_in_the_work_function_eV": -0.64, "adatom's_rough_share_of_the_motion_along_the_path": 0.96, "atoms_around_the_adatom_A": "W 0.00 0.00 0.00; Cu 0.52 0.86 -2.19; Pd -0.78 -1.41 -1.90; Cu -1.99 0.80 -1.88; Cu 1.73 -1.34 -1.89; Cu -0.76 2.99 -1.96; Cu 3.01 0.82 -1.96; Pd 1.76 3.00 -1.90; Cu -3.29 -1.38 -1.99; Cu 0.50 -3.56 -1.98; Cu -0.78 0.07 -4.09"}, "other site 1": {"energy_over_the_lowest_site_eV": 0.02, "place": "a bridge", "nearest_neighbours_A": "2 Cu at 2.44, 1 Pd at 2.64, 1 Cu at 2.78", "height_over_the_clean_slab's_outermost_atom_A": 1.81, "most_displaced_atom_of_the_slab": "Pd, by 0.18 Å", "adatom's_Bader_charge_e": 0.39, "adatom's_Hirshfeld_moment_muB": 3.41, "cell's_moment_muB": 3.86, "change_in_the_work_function_eV": -0.58, "atoms_around_the_adatom_A": "W 0.00 0.00 0.00; Cu -0.65 -1.20 -2.02; Cu 0.72 1.17 -2.02; Pd -1.80 1.04 -1.64; Cu 1.86 -1.07 -1.78; Cu -0.60 3.26 -1.88; Cu -3.12 -1.11 -1.88; Pd 0.68 -3.31 -1.78; Pd 3.20 1.07 -1.78; Cu -0.59 0.34 -3.98"}}, "clean_surface": {"work_function_eV": {"r²SCAN+rVV10": 4.99, "PBEsol": 5.03, "RPBE": 4.68}, "top_layer's_d_band_centre_from_the_Fermi_level_eV": {"r²SCAN+rVV10": {"Cu": -2.49, "Pd": -2.48}}}, "free_atom": {"moment_muB": {"r²SCAN+rVV10": 6.0, "PBEsol": 6.0, "RPBE": 6.0}, "note": "Each is that method's lowest state, while the real atom has 4 unpaired electrons (by ASE's table)."}, "run_times": ["r²SCAN+rVV10 relaxation of a bulk metal in the DFT code (1 atoms): 8 s on 8 vCPUs (AMD EPYC).", "r²SCAN+rVV10 relaxation of a clean slab (64 atoms): 311 s on 16 vCPUs (AMD EPYC).", "search for sites and paths on the learned potential PET-MAD-S v1.6.0 (65 atoms): 726 s on 8 vCPUs (AMD EPYC).", "r²SCAN+rVV10 single points that steer the search in the DFT code, 10 runs (65 atoms): 185 to 241 s each on 16 vCPUs (AMD EPYC 9755, Intel Xeon 6975P-C).", "search for sites and paths on the learned potential PET-OMat-S v1.0.0, corrected to the DFT points so far, 3 runs (65 atoms): 112 to 403 s each on 8 vCPUs (AMD EPYC).", "r²SCAN+rVV10 points that settle a minimum, and its search for lower states, in the DFT code, 2 runs (65 atoms): 360 to 456 s each on 16 vCPUs (AMD EPYC, Intel Xeon).", "r²SCAN+rVV10 points that settle a saddle, and its search for lower states, in the DFT code, 2 runs (65 atoms): 440 to 562 s each on 16 vCPUs (Intel Xeon).", "r²SCAN+rVV10 single point of a clean slab, with the search for lower states, in the DFT code (64 atoms): 646 s on 16 vCPUs (Intel Xeon).", "r²SCAN+rVV10 states of a free atom in the DFT code (1 atoms): 31 s on 8 vCPUs (AMD EPYC).", "r²SCAN+rVV10 single points for the adatom's vibrations in the DFT code, 2 runs (65 atoms): 767 to 852 s each on 16 vCPUs (AMD EPYC 9755).", "PBEsol relaxation of a bulk metal in the DFT code (1 atoms): 7 s on 8 vCPUs (AMD EPYC).", "PBEsol relaxation of a clean slab, 2 runs (64 atoms): 16 to 176 s each on 16 vCPUs (AMD EPYC).", "PBEsol single point of a clean slab, with the search for lower states, in the DFT code (64 atoms): 378 s on 16 vCPUs (Intel Xeon).", "PBEsol states of a free atom in the DFT code (1 atoms): 13 s on 8 vCPUs (AMD EPYC).", "PBEsol points that settle a minimum, and its search for lower states, in the DFT code, 2 runs (65 atoms): 221 to 312 s each on 16 vCPUs (AMD EPYC).", "PBEsol points that settle a saddle, and its search for lower states, in the DFT code, 2 runs (65 atoms): 473 to 618 s each on 16 vCPUs (Intel Xeon).", "RPBE relaxation of a bulk metal in the DFT code (1 atoms): 6 s on 8 vCPUs (AMD EPYC).", "RPBE relaxation of a clean slab, 2 runs (64 atoms): 33 to 198 s each on 16 vCPUs (AMD EPYC).", "RPBE single point of a clean slab, with the search for lower states, in the DFT code (64 atoms): 201 s on 16 vCPUs (Intel Xeon).", "RPBE states of a free atom in the DFT code (1 atoms): 13 s on 8 vCPUs (AMD EPYC).", "RPBE points that settle a minimum, and its search for lower states, in the DFT code, 2 runs (65 atoms): 279 to 687 s each on 16 vCPUs (AMD EPYC, Intel Xeon).", "RPBE points that settle a saddle, and its search for lower states, in the DFT code, 2 runs (65 atoms): 393 to 567 s each on 16 vCPUs (AMD EPYC, Intel Xeon)."]}